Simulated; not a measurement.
{"formula": "Bi2(SO4)(TeO3)2", "space_group": "C2/c", "property": "refractive index and optical absorption", "method": {"name": "r²SCAN by independent particles, moved to HSE06's gap, without excitons, local fields, phonons or spin–orbit coupling", "program": "dft", "known_error": "In our tests on 54 crystals with direct gaps over 1.2 eV, it missed the refractive index measured below the gap by 3% on average, while Abbe numbers were about a quarter too high, and absorption near the edge was often only half the measured."}, "notes": ["Local fields, which are strong in a molecule or a molecular ion, would lower the index most along its bonds, and can halve the birefringence. If p, d or f levels of Bi and Te form a band edge, spin–orbit coupling mixes them, which can brighten a weak or forbidden transition, though not one that parity forbids, and can shrink the spread between polarisations.", "The onsets share the error of HSE06's gap. In our tests on 56 compounds of Tl, Pb or Bi, HSE06 without spin–orbit coupling missed the measured gap by 0.5 eV on average, and was usually too wide.", "Coordinates of k are in the reciprocal axes of the conventional cell.", "The remaining notes are on the crystal's structure and ground state.", "With spin–orbit coupling a gap in r²SCAN is usually too narrow, so it needn't be nearer the real one than the gap without."], "caution": "Some of these results are doubtful; see the notes after them.", "structure": {"cell": {"a": 15.829, "b": 7.563, "c": 8.117, "beta": 112.79}, "sites": [["Bi", "8f", 0.1814, 0.1479, 0.1436], ["Te", "8f", 0.1139, 0.4263, 0.4647], ["S", "4e", 0, 0.8979, 0.25], ["O", "8f", 0.0128, 0.214, 0.9083], ["O", "8f", 0.0833, 0.0093, 0.2988], ["O", "8f", 0.1244, 0.3703, 0.2461], ["O", "8f", 0.1957, 0.2665, 0.6218], ["O", "8f", 0.2013, 0.3879, 0.0056]], "relaxed_in": "r²SCAN", "starting_structure": "a calculated one from the Materials Cloud three-dimensional crystals database, as copied in the data set Massive Atomic Diversity"}, "values": {"refractive_index_at_long_wavelengths": 2.03, "electronic_permittivity": 4.13, "refractive_index_at_589_nm": 2.08, "refractive_index_at_589_nm_by_polarisation": {"at 7° from a": 2.02, "along b": 2.07, "nearly perpendicular to the ab plane": 2.15}, "birefringence_at_long_wavelengths": 0.113, "birefringence_at_589_nm": 0.127, "abbe_number": 29, "onset_of_direct_absorption_at_1_per_μm_eV": 5.05, "onset_above_band_gap_eV": 0.11, "onset_of_direct_absorption_at_10_per_μm_eV": 5.18, "direct_absorption_at_589_nm_per_μm": 0, "efficiency_of_an_ideal_solar_cell_0.5_μm_thick_by_direct_absorption_percent": 0.0}, "ground_state": {"method": "r²SCAN", "program": "dft", "energy_above_hull_meV_per_atom": 0, "magnetic_order": "none"}, "notes_on_the_results": {"notes": ["Every transition is moved up by 0.88 eV, which makes the least direct gap 5.03 eV, as in HSE06. The band gap in HSE06 is 4.94 eV, and without phonons nothing is absorbed between the two.", "The transition across r²SCAN's least direct gap, at a point near k = (1, 0.34, 0), is weak: its Kane energy 2|p|²/m is 0.20 eV, as a mean over polarisations. The first transition at that point whose mean Kane energy is 1 eV or more lies 0.48 eV higher.", "Some polarisation reaches 1 per μm at 5.03 eV, and at 5.12 eV all of them do, a spread of 0.08 eV. The first polarisation lies along b and the last at 52° from a, 90° apart.", "Up to 12 eV, the mean ε₂, smoothed, has a peak of 5.9 at 7.8 eV.", "Spin–orbit coupling, which is left out, narrows the least direct gap by 0.44 eV, and may move the onsets by as much.", "The remaining notes are on the crystal's structure and ground state.", "Without spin–orbit coupling, a wide gap in r²SCAN of an oxide of Bi is typically within about 10% of the measured edge of absorption."]}, "run_times": {"this_property": ["HSE06 single point with band energies (30 atoms, 16 k-points, bands at 2 k-points): 44 s on 16 vCPUs (AMD EPYC).", "r²SCAN single point with independent-particle optics, 2 runs (30 atoms, 48 k-points): 17 s (1 k-point for the optics, 53 empty bands) and 4.8 min (94 empty bands) on 16 vCPUs.", "Together these used 93 vCPU-minutes."]}}